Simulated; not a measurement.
{"formula": "Y4ZrCo5", "space_group": "P4/mmm", "property": "magnetocrystalline anisotropy and orbital moments", "method": {"name": "r²SCAN with spin–orbit coupling, in the projected form, by second variation, summed by tetrahedra", "program": "dft", "known_error": "On 20 ferromagnetic metals in our tests, given their measured structures and orders, it had the measured easy direction for 16 and the anisotropy constant within a factor of two for 10, but another order can reverse its sign. r²SCAN has no unique form for spins that can tilt. On 60 random magnets with small cells, in the DFT code but with smearing, older PAW data and coarser k-meshes, the spin–orbit part in its multicollinear form, which we trust less, differed from the projected form's by a median of 21%, and had the other sign for 6. In the projected form, second variation came within 10% of self-consistent runs for 56 of the 58 of those that had both."}, "notes": ["The anisotropy is for 0 K, and includes the dipolar energy. We haven't tested the orbital moments against measurements.", "The remaining notes are on the crystal's structure and ground state.", "r²SCAN puts the magnetic metals Cr, Fe and Co too low in energy beside many of their compounds, so one that has been made can seem unstable, most of all where that element is among its competing phases.", "r²SCAN can give a metal moments that are too large, or that the real one lacks, and can choose the wrong order."], "structure": {"cell": {"a": 3.338, "c": 16.842}, "sites": [["Y", "2g", 0, 0, 0.1974], ["Y", "2g", 0, 0, 0.399], ["Zr", "1a", 0, 0, 0], ["Co", "1d", 0.5, 0.5, 0.5], ["Co", "2h", 0.5, 0.5, 0.0846], ["Co", "2h", 0.5, 0.5, 0.2965]], "relaxed_in": "r²SCAN", "starting_structure": "a guess, made by putting other elements into a known structure and scaling its cell"}, "values": {"anisotropy_constant_MJ_per_m3": -0.05, "anisotropy_energy_meV_per_magnetic_atom": -0.012, "easy_plane_at_right_angles_to": "c", "direction_is_clear_of_the_k_point_error": true, "orbital_moments_μB": {"spins along c": {"Y1": -0.011, "Y2": -0.012, "Co1": 0.049, "Co2": 0.053, "Co3": 0.051}, "spins along a": {"Y1": -0.011, "Y2": -0.011, "Co1": 0.05, "Co2": 0.056, "Co3": 0.051}}}, "ground_state": {"method": "r²SCAN", "program": "dft", "energy_above_hull_meV_per_atom": 17, "magnetic_order": "antiferromagnetic"}, "notes_on_the_results": {"notes": ["In the calculated order, spins are opposed in all of the Co2–Co2 pairs at 2.85 Å and in none of the Co1–Co1 pairs at 3.34 Å. An element's sites are numbered as they come in the structure. The real crystal's pattern can be another.", "Spin–orbit coupling is added to the collinear state by second variation. In r²SCAN the spin moments within atomic spheres are Y1 ±0.26, Y2 ±0.31, Co1 ±1.31, Co2 ±1.48, Co3 ±1.34 μB. The magnetic atoms are taken to be those of Co1, Co2 and Co3.", "The spins lie in the plane at right angles to c. Along c they cost 0.0116 meV per magnetic atom more, so K = −0.050 MJ/m³, to within about 0.006 from the k-points and how they are summed.", "In meV per magnetic atom, the energy along a less that along c is made of −0.0073 from spin–orbit coupling in second variation with smearing, +0.0021 from removing the smearing and −0.0064 from the dipolar fields between the atoms (without a sample's shape). Half the change in each element's spin–orbit energy is Y −0.0039, Zr +0.0035, Co −0.0074. That splits what two elements cause together equally between them, and would add up to the first part if second order were exact.", "Orbital moments are means over a site's atoms, projected on orthogonalised (Löwdin) atomic orbitals, in second variation, and positive where parallel to the atom's spin.", "The dipolar part is summed over the spin density of the run without spin–orbit coupling. It leaves out each atom's field on itself, taking an atom to be all the points that lie nearest to it. With touching spheres as the atoms, it would be −0.0060 meV per magnetic atom, in place of −0.0064.", "In its projected form, r²SCAN sees the spin density only along the direction that is being tested, so a tilt of the spins away from that direction has no exchange field.", "The finest k-mesh has 1,296 points. The directions' energies are summed on it by tetrahedra, which have no smearing but converge more slowly with the k-mesh. The density, the spin and orbital moments and the elements' shares have a Gaussian smearing of 0.1 eV. The PAW data and the cutoff, of 561 eV, are the defaults of the DFT code."]}, "run_times": {"this_property": ["r²SCAN single point (20 atoms, 162 k-points, spin-polarised): 92 s on 8 vCPUs (Intel Xeon).", "NumPy and SciPy, dipolar sum over the spin density: 20 s on 8 vCPUs (Intel Xeon).", "r²SCAN single point with force-theorem magnetic anisotropy, continued from the converged state, 2 runs (20 atoms, 162 k-points, spin-polarised): 3.3 min and 15 min (1,296-point k-mesh for the non-self-consistent bands) on 8 vCPUs (Intel Xeon).", "Together these used 2.7 vCPU-hours."]}}